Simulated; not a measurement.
{"material": "amorphous LuNbO₄ on 4H-SiC", "family": "amorphous insulators on GaN and silicon carbide", "design": {"channel": "4H-SiC", "host": "Nb", "guest": "Lu", "share": 0.5, "nitrogen": 0}, "what": "one cell of amorphous LuNbO₄", "formula": "Lu17Nb17O68", "method": "Quenched from the melt with the learned potential PET-MAD, which also gave the vibrations, and relaxed with its cell in r²SCAN (our DFT code). The gap with vibrations is from one snapshot, so its difference from the gap at rest is noisy. A gap is at Γ. It passes over one filled level for every 20 anions, and up to as many empty ones that are spread over fewer than ten atoms. The number of empty levels that are passed over is 1 in r²SCAN, 1 in HSE06, and in dielectric-dependent PBE0 1 at rest and 3 in the snapshot. So those four gaps may not all end on the same level. With 1 empty level passed over in each, and the same filled ones, the gaps would be 3.73, 4.89, 5.74 and 5.60 eV. Our DFT code is version 0.2.0, and VASP is version 6.6.1, in our patched build r10. PET-MAD gives forces in two ways, as the gradient of its energy and by a quicker direct prediction, which needn't agree with it. This cell was quenched with the gradient, and the glasses in the method's own check against measurements with the direct forces. The optical permittivity is from r²SCAN in VASP.", "check_against_measurements": {"summary": "Barriers for holes were compared with 18 photoemission values from three groups, mostly of simple oxides on GaN. A change of insulator within one group's values was 0.63 eV off, against 1.03 eV for predicting no change, but among the metal oxides alone it was hardly better than predicting no change. Barriers for electrons failed the same check (1.6 eV off, no better than no change), and oxynitrides, the interface's own dipole and the other properties are unchecked.", "properties": {"barrier for holes": {"bar": "missed, with an error in a change of 0.63 eV, where 0.5 was allowed and predicting no change gives 1.03", "least_change_taken_as_resolved": "0.65 eV"}}, "failed": {"barrier for electrons": "an error in a change of 1.63 eV, against a bar of 0.50 and 1.60 for predicting no change"}}, "known_limit": "Against 12 measured cases on GaN and SiC, ten of this method's conduction edges were within about 0.8 eV, as often high as low. MgO's was about 3 eV too low, and that of an oxide of Al and Ti 1.5 eV too high. So a change in the barrier for electrons between insulators was no better than predicting none.", "caveats": ["By our own rule, a cell is partly crystallised if its cations' strongest Bragg peak is over half a perfect crystal's. Glassy ones have 0.15 to 0.4 of it, and some lie between.", "The hybrid's gaps of these glasses can miss those of real films by about 2 eV either way. Silica's is 9.9 eV against a measured 8.9 (Afanas'ev and Stesmans, 2000), and MgO's barriers on GaN are 2.3 eV for holes and 0.1 for electrons, against a measured 1.2 and 2.8 (Supardan and colleagues, 2019)."], "quench_ps": 13.8, "partly_crystallised": false, "density_g_cm3": 6.289, "optical_permittivity_zz": 3.866, "gap_ev": {"r2scan": 3.727, "hse06": 4.893, "dielectric_dependent_pbe0": 5.744, "dielectric_dependent_pbe0_with_vibrations": 5.781}, "cations": {"Lu": {"anions_around": 6.353, "median_bond_angstrom": 2.237}, "Nb": {"anions_around": 5.0, "median_bond_angstrom": 1.911}}, "largest_force_left_ev_angstrom": 0.053, "structure_from_learned_potential": {"lattice_angstrom": [[11.406, 0.0, 0.0], [0.0, 11.406, 0.0], [0.0, 0.0, 11.406]], "sites_fractional": [["O", 0.9623, 0.3502, 0.5881], ["Lu", 0.2912, 0.7375, 0.039], ["Lu", 0.3697, 0.2177, 0.9194], ["O", 0.2047, 0.2424, 0.5815], ["Lu", 0.1784, 0.2624, 0.1579], ["O", 0.4234, 0.8717, 0.0509], ["O", 0.6979, 0.3286, 0.1382], ["Lu", 0.8076, 0.6774, 0.1412], ["O", 0.9246, 0.8267, 0.5687], ["O", 0.4879, 0.377, 0.927], ["Nb", 0.0232, 0.5122, 0.0412], ["O", 0.9083, 0.6347, 0.9784], ["O", 0.2687, 0.369, 0.01], ["O", 0.7518, 0.2753, 0.3655], ["O", 0.3812, 0.6104, 0.9214], ["Nb", 0.6478, 0.7819, 0.6543], ["O", 0.232, 0.9043, 0.3374], ["O", 0.538, 0.1651, 0.0123], ["Nb", 0.7915, 0.4045, 0.2567], ["O", 0.9662, 0.2274, 0.7883], ["O", 0.6719, 0.9757, 0.8852], ["Lu", 0.4569, 0.0401, 0.1236], ["O", 0.0868, 0.1635, 0.3067], ["O", 0.143, 0.439, 0.736], ["O", 0.3418, 0.5883, 0.1428], ["O", 0.4856, 0.4065, 0.155], ["O", 0.8788, 0.8409, 0.0805], ["O", 0.5937, 0.5672, 0.767], ["O", 0.9412, 0.3884, 0.3357], ["O", 0.6886, 0.9472, 0.6544], ["Nb", 0.5924, 0.0582, 0.7565], ["Nb", 0.6701, 0.2729, 0.9851], ["Nb", 0.3863, 0.479, 0.0302], ["O", 0.1397, 0.8217, 0.1231], ["O", 0.5381, 0.8047, 0.7819], ["O", 0.7873, 0.0071, 0.3252], ["O", 0.3116, 0.1454, 0.0924], ["Nb", 0.0965, 0.784, 0.2758], ["O", 0.5146, 0.261, 0.3767], ["Lu", 0.8276, 0.97, 0.5104], ["O", 0.6592, 0.8585, 0.4555], ["O", 0.5029, 0.0005, 0.3107], ["O", 0.6455, 0.9555, 0.1228], ["O", 0.9856, 0.6644, 0.2522], ["O", 0.9778, 0.9797, 0.9049], ["Nb", 0.4367, 0.3879, 0.3069], ["Lu", 0.0172, 0.7881, 0.961], ["O", 0.015, 0.9087, 0.3456], ["O", 0.6784, 0.7598, 0.2547], ["Nb", 0.0536, 0.1278, 0.8873], ["Lu", 0.3108, 0.0965, 0.6504], ["O", 0.8885, 0.5271, 0.7376], ["Nb", 0.3858, 0.9261, 0.4158], ["Nb", 0.1661, 0.813, 0.7227], ["O", 0.7771, 0.1494, 0.5436], ["Lu", 0.5496, 0.3895, 0.7441], ["O", 0.0055, 0.4088, 0.9224], ["O", 0.87, 0.4871, 0.1316], ["Nb", 0.6599, 0.9189, 0.2922], ["Nb", 0.6365, 0.2311, 0.4982], ["O", 0.2849, 0.3469, 0.2953], ["O", 0.9909, 0.5968, 0.5147], ["O", 0.3961, 0.4924, 0.6425], ["O", 0.0008, 0.0714, 0.506], ["Nb", 0.1224, 0.0389, 0.4009], ["Lu", 0.9231, 0.2389, 0.4503], ["O", 0.3736, 0.2837, 0.7277], ["O", 0.1714, 0.9576, 0.6546], ["Lu", 0.7486, 0.5798, 0.8699], ["O", 0.2074, 0.1328, 0.8334], ["Nb", 0.9834, 0.3913, 0.7414], ["Lu", 0.6122, 0.6627, 0.4082], ["O", 0.7151, 0.534, 0.3083], ["Lu", 0.0805, 0.5147, 0.3611], ["Lu", 0.5816, 0.8278, 0.9674], ["Lu", 0.4308, 0.6487, 0.745], ["O", 0.7458, 0.6641, 0.5503], ["O", 0.2784, 0.0744, 0.4538], ["O", 0.0576, 0.1832, 0.0343], ["O", 0.4683, 0.527, 0.39], ["Lu", 0.3357, 0.6277, 0.483], ["O", 0.6691, 0.6746, 0.0125], ["O", 0.5191, 0.698, 0.5763], ["Nb", 0.9027, 0.6759, 0.6192], ["O", 0.7162, 0.3955, 0.8849], ["O", 0.4372, 0.054, 0.801], ["O", 0.639, 0.3649, 0.5785], ["O", 0.211, 0.8257, 0.8767], ["Lu", 0.8077, 0.9967, 0.0113], ["O", 0.1313, 0.6285, 0.9981], ["O", 0.5409, 0.1314, 0.5935], ["O", 0.269, 0.7105, 0.6466], ["O", 0.4057, 0.9311, 0.5711], ["O", 0.6308, 0.2073, 0.7983], ["O", 0.0994, 0.4438, 0.1721], ["O", 0.4255, 0.7716, 0.3817], ["Nb", 0.2592, 0.3832, 0.6322], ["O", 0.1909, 0.6752, 0.361], ["O", 0.2206, 0.4729, 0.4924], ["O", 0.0217, 0.7393, 0.7551], ["O", 0.7982, 0.1779, 0.9876], ["O", 0.7713, 0.7387, 0.7562]]}, "structure_after_r2scan": {"lattice_angstrom": [[11.313, 0.008, -0.154], [0.008, 11.59, 0.139], [-0.154, 0.139, 11.365]], "sites_fractional": [["O", 0.9553, 0.3558, 0.5931], ["Lu", 0.2946, 0.7301, 0.0429], ["Lu", 0.3679, 0.218, 0.9182], ["O", 0.1989, 0.2434, 0.5761], ["Lu", 0.182, 0.2632, 0.1556], ["O", 0.4236, 0.8674, 0.0494], ["O", 0.7073, 0.3206, 0.1395], ["Lu", 0.807, 0.6793, 0.1424], ["O", 0.9215, 0.8265, 0.5619], ["O", 0.487, 0.3735, 0.9248], ["Nb", 0.0211, 0.5141, 0.0426], ["O", 0.9071, 0.637, 0.9779], ["O", 0.2689, 0.3678, 0.0067], ["O", 0.7539, 0.2773, 0.371], ["O", 0.3842, 0.6111, 0.9235], ["Nb", 0.6435, 0.7871, 0.6463], ["O", 0.2274, 0.9007, 0.3483], ["O", 0.5391, 0.1631, 0.012], ["Nb", 0.7901, 0.4049, 0.258], ["O", 0.9624, 0.2313, 0.7925], ["O", 0.6736, 0.9751, 0.886], ["Lu", 0.4564, 0.0347, 0.1194], ["O", 0.0915, 0.1622, 0.3006], ["O", 0.1421, 0.4335, 0.7361], ["O", 0.3461, 0.5757, 0.1445], ["O", 0.4963, 0.4068, 0.1508], ["O", 0.8833, 0.8381, 0.0802], ["O", 0.5898, 0.5593, 0.7714], ["O", 0.9418, 0.3888, 0.3398], ["O", 0.6864, 0.9515, 0.6565], ["Nb", 0.5935, 0.0622, 0.7556], ["Nb", 0.6739, 0.2689, 0.9852], ["Nb", 0.3896, 0.4748, 0.0264], ["O", 0.1442, 0.8202, 0.1211], ["O", 0.5368, 0.8022, 0.7766], ["O", 0.783, 0.0086, 0.3326], ["O", 0.3123, 0.1451, 0.0908], ["Nb", 0.0949, 0.7889, 0.2726], ["O", 0.5181, 0.2719, 0.3789], ["Lu", 0.8246, 0.9753, 0.5185], ["O", 0.6559, 0.8579, 0.4622], ["O", 0.5016, 0.9981, 0.3082], ["O", 0.6476, 0.9515, 0.1251], ["O", 0.9828, 0.6688, 0.2531], ["O", 0.9765, 0.9802, 0.9044], ["Nb", 0.4407, 0.3959, 0.3023], ["Lu", 0.0172, 0.7876, 0.957], ["O", 0.0134, 0.9164, 0.3312], ["O", 0.685, 0.7603, 0.2617], ["Nb", 0.0516, 0.1269, 0.8876], ["Lu", 0.309, 0.0981, 0.6487], ["O", 0.8882, 0.5319, 0.7387], ["Nb", 0.3872, 0.926, 0.4192], ["Nb", 0.1677, 0.812, 0.7206], ["O", 0.7814, 0.1529, 0.5528], ["Lu", 0.5457, 0.3873, 0.7417], ["O", 0.0053, 0.4109, 0.9261], ["O", 0.8677, 0.4926, 0.1352], ["Nb", 0.6594, 0.9173, 0.2955], ["Nb", 0.64, 0.2363, 0.5021], ["O", 0.2915, 0.3452, 0.2917], ["O", 0.9885, 0.5994, 0.5144], ["O", 0.3912, 0.4914, 0.6451], ["O", 0.0002, 0.0699, 0.5034], ["Nb", 0.12, 0.038, 0.398], ["Lu", 0.9267, 0.2413, 0.4588], ["O", 0.3713, 0.2815, 0.7236], ["O", 0.1748, 0.9563, 0.6529], ["Lu", 0.7477, 0.5792, 0.8695], ["O", 0.2047, 0.1326, 0.8316], ["Nb", 0.9795, 0.3945, 0.7461], ["Lu", 0.6102, 0.6596, 0.4068], ["O", 0.7065, 0.5281, 0.3079], ["Lu", 0.0748, 0.5212, 0.3594], ["Lu", 0.58, 0.8279, 0.9619], ["Lu", 0.4312, 0.6462, 0.7456], ["O", 0.7433, 0.6639, 0.5473], ["O", 0.2801, 0.0709, 0.4531], ["O", 0.0597, 0.1807, 0.034], ["O", 0.4652, 0.53, 0.3907], ["Lu", 0.3342, 0.6287, 0.4823], ["O", 0.6683, 0.6771, 0.0089], ["O", 0.5169, 0.6942, 0.5753], ["Nb", 0.9009, 0.6771, 0.6168], ["O", 0.7211, 0.3942, 0.8903], ["O", 0.4385, 0.0561, 0.8013], ["O", 0.6437, 0.366, 0.5827], ["O", 0.2152, 0.8195, 0.8757], ["Lu", 0.8098, 0.9946, 0.0163], ["O", 0.1312, 0.6283, 0.001], ["O", 0.5404, 0.1355, 0.5932], ["O", 0.2674, 0.7112, 0.643], ["O", 0.4159, 0.9297, 0.5741], ["O", 0.6348, 0.2079, 0.7995], ["O", 0.0984, 0.4434, 0.1749], ["O", 0.4254, 0.7745, 0.3809], ["Nb", 0.2542, 0.3816, 0.6287], ["O", 0.1905, 0.6771, 0.3573], ["O", 0.2173, 0.4739, 0.4884], ["O", 0.0204, 0.7425, 0.7539], ["O", 0.8018, 0.1738, 0.9894], ["O", 0.7675, 0.7376, 0.7501]]}, "run_times": ["r²SCAN and HSE06 on the channel's crystal in our DFT code (8 atoms): 8 s on 16 vCPUs (Intel Xeon).", "melt and quench of the insulator on the channel with PET-MAD, 10 runs (270 atoms): 638 to 2,855 s each on 16 vCPUs (AMD EPYC, Intel Xeon).", "r²SCAN relaxation of the stack in our DFT code, 10 runs (366 atoms): 293 to 807 s each on 16 vCPUs (AMD EPYC, Intel Xeon).", "melt, quench and vibrations of the glass with PET-MAD, on its energy's gradient, 6 runs (102 atoms): 3,139 to 3,248 s each on 4 vCPUs (Intel Xeon).", "r²SCAN relaxation of the glass in our DFT code, 6 runs (102 atoms): 180 to 1,176 s each on 16 vCPUs (AMD EPYC, Intel Xeon).", "levels of the glass in our DFT code, once with HSE06 and twice with dielectric-dependent PBE0, 6 runs (102 atoms): 627 to 1,296 s each on 16 vCPUs (AMD EPYC, Intel Xeon)."]}